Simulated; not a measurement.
{"subject": "Segregation of As in place of Si to the coincidence interface of Si-terminated NiSi2(111) with Ti-terminated TiN(111)", "series": ["Guests in place of Si at the coincidence interface of Si-terminated NiSi2(111) with Ti-terminated TiN(111), in which the guest changes", "As in place of Si at the interfaces of NiSi2 (fluorite), in which the other material or the faces that meet changes"], "method": "Plane-wave PAW r²SCAN, at a cutoff of 510 eV, with no spin–orbit coupling, zero-point energy or entropy. The periodic cell has 189 sites and one guest for every 0.88 nm² of the interface, 10.1 Å from its images. Its size is fixed, and its second interface, whose atoms are held, is 16.0 Å away across the NiSi2. The learned potential PET-MAD proposed forms at the interface from 47 starts. r²SCAN relaxed 6 of those forms, mostly the likeliest to be lowest. The perfect crystal, in a cell of 96 sites, was searched likewise. Throughout, the perfect crystal included, the guest replaces one Si atom. It may prefer another sort of site, which isn't compared here. A guest beside a vacancy wasn't tried, and a large one may lie lower there. Nor was it tried on the sites of the TiN or inside that, where it may lie lower. Relaxations ran to 0.015 eV/Å, looser than the program's default, on 4 k-points with a Gaussian smearing of 0.25 eV. Each energy is a single point on 27 k-points, at a smearing of 0.15 eV, with a search for lower electronic states, extrapolated to no smearing. In those the program solves a few k-points and interpolates to the rest, which isn't its default, and the search's trials take a coarser mesh. The other cells' meshes are about as dense. The other methods are such single points on r²SCAN's lowest structures, scaled to their own volume of NiSi2: PBEsol (480 eV, lengths × 1.0007) and RPBE (480 eV, lengths × 1.0174). Neighbours are an element's atoms up to 1.25 times as far as its nearest. A segregation energy is a form's energy less that of the guest's lowest form in the perfect crystal, so a negative one means that the interface binds it. Whether the guest would dissolve or precipitate isn't tested.", "known_errors": "In our tests on 6 cases at interfaces, twice the area moved the lowest segregation energy by 0.04 eV on average (8% of the mean size, and at most 0.11 eV), and the change in the work of separation by 0.07 eV on average (8% of the mean size, and at most 0.18 eV). Harder searches on other potentials found a form over 0.05 eV lower, in the bulk or at the interface, in none of 20 random cases, and on the faces in 4 of 20. None of those tests had a compound wire or SiO2. ", "lab_check": "Too few measurements could be compared to pass or fail our segregation energies at interfaces. Against the only one, a loosely measured enthalpy at Al's interface with Al₂O₃, r²SCAN bound the guest too weakly, by 57% of the measured size.", "clean_interface": {"method": "r²SCAN", "surface_cells_of_wire_and_partner": [7, 12], "angle_between_their_shortest_lattice_vectors_deg": 10.9, "wire_strain_percent": 0, "partner_principal_strains_percent": [-2.8, -2.8], "wire_thickness_A": 16.0, "partner_thickness_A": 9.5, "wire_atoms_in_a_full_layer": 21, "wire_atoms_added_at_the_interface": 0, "wires_outer_layers": [{"atoms": 21, "spacing_from_the_partners_first_layer_A": 2.79}], "pairs_across_the_interface": {"Ni-N": {"shortest_A": 3.99}, "Ni-Ti": {"shortest_A": 2.99, "within_3.41_A": {"pairs_per_nm2": 13.7, "mean_A": 3.09}}, "Si-N": {"shortest_A": 3.36}, "Si-Ti": {"shortest_A": 2.43, "within_3.25_A": {"pairs_per_nm2": 27.3, "mean_A": 2.75}}}, "a_layer_of_the_wire": "It has 3 planes, over which its values are means. The outermost plane is 2.09 Å from the partner's first layer.", "work_of_separation_J_m2": 3.46, "work_of_adhesion_against_a_perfect_face_J_m2": 3.46, "work_of_parting_one_layer_within_the_wire_J_m2": 2.17, "found_by": "learned potentials' searches over translations and the number of the wire's formula units, with the lowest forms relaxed in r²SCAN. The orientation and termination were chosen, and the interface was kept sharp."}, "in_the_perfect_crystal": [{"form": "in place of Si", "r²SCAN": {"site_without_the_guest": {"neighbours": "4 Ni at a mean 2.33 Å and 6 Si at a mean 2.69 Å", "Voronoi_volume_A3": 14.0}, "guest_to_neighbours_A": {"Ni": [2.41, 2.41, 2.41, 2.41], "Si": [2.75, 2.75, 2.75, 2.75, 2.75, 2.75]}, "guest_Voronoi_volume_A3": 15.2, "largest_move_of_the_host_A": 0.08, "guest_Bader_charge_e": -0.15}}], "at_the_interface": [{"form": "in place of Si, 1.1 Å from the plane (the roomiest site)", "such_places_per_nm2": 1.14, "r²SCAN": {"site_without_the_guest": {"neighbours": "3 Ni at a mean 2.34 Å, 3 Ti at a mean 2.68 Å and 3 Si at a mean 2.74 Å", "Voronoi_volume_A3": 14.9}, "guest_to_neighbours_A": {"Ni": [2.38, 2.38, 2.38], "Ti": [2.61, 2.61, 2.61], "Si": [2.88, 2.88, 2.88, 3.48, 3.49, 3.49]}, "guest_Voronoi_volume_A3": 15.3, "largest_move_of_the_host_A": 0.07, "guest_Bader_charge_e": -0.81, "segregation_energy_eV": -0.75}}, {"form": "in place of Si, 1.1 Å from the plane", "such_places_per_nm2": 3.41, "r²SCAN": {"site_without_the_guest": {"neighbours": "3 Ni at a mean 2.31 Å, 3 Ti at a mean 2.76 Å and 3 Si at a mean 2.67 Å", "Voronoi_volume_A3": 14.0}, "guest_to_neighbours_A": {"Ni": [2.33, 2.38, 2.38], "Ti": [2.46, 2.58], "Si": [2.72, 2.81, 2.95]}, "guest_Voronoi_volume_A3": 14.7, "largest_move_of_the_host_A": 0.13, "guest_Bader_charge_e": -0.82, "segregation_energy_eV": -0.55}}, {"form": "in place of Si, 1.1 Å from the plane", "such_places_per_nm2": 3.41, "r²SCAN": {"site_without_the_guest": {"neighbours": "3 Ni at a mean 2.36 Å, 2 Ti at a mean 2.62 Å and 3 Si at a mean 2.56 Å", "Voronoi_volume_A3": 14.3}, "guest_off_that_site_A": 0.48, "guest_to_neighbours_A": {"Ni": [2.27, 2.33], "Ti": [2.38, 2.57, 2.74], "Si": [2.48, 2.66]}, "guest_Voronoi_volume_A3": 14.7, "largest_move_of_the_host_A": 0.17, "guest_Bader_charge_e": -0.9, "segregation_energy_eV": -0.31}}, {"form": "in place of Si, 1.0 Å from the plane", "such_places_per_nm2": 1.14, "r²SCAN": {"site_without_the_guest": {"neighbours": "3 Ni at a mean 2.35 Å, 3 Si at a mean 2.48 Å and 3 Ti at a mean 2.69 Å", "Voronoi_volume_A3": 13.8}, "guest_to_neighbours_A": {"Ni": [2.38, 2.39, 2.47], "Si": [2.62, 2.64, 2.68], "Ti": [2.66, 2.74, 2.8]}, "guest_Voronoi_volume_A3": 15.3, "largest_move_of_the_host_A": 0.59, "guest_Bader_charge_e": -0.76, "segregation_energy_eV": -0.26}}, {"form": "in place of Si, 2.6 Å from the plane", "such_places_per_nm2": 3.41, "r²SCAN": {"site_without_the_guest": {"neighbours": "4 Ni at a mean 2.33 Å and 6 Si at a mean 2.69 Å", "Voronoi_volume_A3": 13.8}, "guest_to_neighbours_A": {"Ni": [2.36, 2.38, 2.42, 2.45], "Si": [2.67, 2.71, 2.72, 2.85, 2.86, 3.04]}, "guest_Voronoi_volume_A3": 15.4, "largest_move_of_the_host_A": 0.41, "guest_Bader_charge_e": -0.19, "segregation_energy_eV": -0.01}}, {"form": "in place of Si, 2.7 Å from the plane (the tightest site)", "such_places_per_nm2": 3.41, "r²SCAN": {"site_without_the_guest": {"neighbours": "4 Ni at a mean 2.33 Å and 6 Si at a mean 2.66 Å", "Voronoi_volume_A3": 13.6}, "guest_to_neighbours_A": {"Ni": [2.32, 2.37, 2.37, 2.5], "Si": [2.56, 2.62, 2.75, 2.78, 2.82, 2.84]}, "guest_Voronoi_volume_A3": 14.7, "largest_move_of_the_host_A": 0.18, "guest_Bader_charge_e": -0.19, "segregation_energy_eV": 0.17}}], "lowest_form": {"segregation_energy_eV": {"r²SCAN": -0.75, "PBEsol": -0.64, "RPBE": -0.56}, "agreement": "The methods agree on the sign. In r²SCAN, PBEsol and RPBE the interface binds the guest. They span 0.19 eV, or 25% of the largest."}, "cohesion": {"method": "The cell is parted between its two materials by 13 Å of vacuum, with a dipole correction, and relaxed. The change in the work of separation is the guest's energy on the faces less that in its lowest form at the interface (Rice and Wang's measure), so a positive one strengthens it and a negative one embrittles it. This is ideal brittle parting, with no plasticity, and it matters only as far as the guest gathers there. r²SCAN relaxed 2 of the potential's forms on the faces. The two materials stay joined at the cell's second interface.", "lab_check": "This sort missed its lab check, of the sign of a guest's effect on adhesion. With the guest in the lowest form that counted on either face, r²SCAN (in some cases r²SCAN+rVV10) had the right sign in 12 of 13 cases where it lowers a measured adhesion, and in 6 of 11 where it raises one (3 of 11 before we found values on oxides' faces unsound, and stopped counting them). With the guest kept on the wire's face those were 9 of 13 and 9 of 11. Most of the measurements are loose, and a bare face can be far more reactive than a real one.", "doubts": ["Some of these results are doubtful; see the notes after them."], "with_the_guest_on_the_face_of_the_wire": {"form": "in place of Si, 0.3 Å beyond the outermost plane of the face of NiSi2", "r²SCAN": {"site_without_the_guest": {"neighbours": "3 Ni at a mean 2.31 Å and 3 Si at a mean 2.61 Å"}, "guest_to_neighbours_A": {"Ni": [2.42, 2.42, 2.42], "Si": [2.76, 2.76, 2.77]}, "largest_move_of_the_host_A": 0.02, "guest_Bader_charge_e": -0.11, "change_in_work_function_eV": 0.0, "segregation_energy_eV": -1.22}, "change_in_work_of_separation_eV_per_guest": {"r²SCAN": -0.47, "PBEsol": -0.38, "RPBE": -0.43}, "at_this_coverage": {"r²SCAN": {"J_m2": -0.09, "percent_of_the_clean_work": -2.5}}, "agreement": "The methods agree on the sign. In r²SCAN, PBEsol and RPBE it lowers the work of this parting, which isn't the easiest. They span 0.09 eV, or 19% of the largest."}, "with_the_guest_on_the_face_of_the_other_material": {"form": "1.9 Å beyond the outermost plane of the face of TiN, with one Si site left empty on the other face", "r²SCAN": {"site_without_the_guest": {"neighbours": "3 Ni at a mean 2.31 Å and 3 Si at a mean 2.61 Å"}, "guest_to_neighbours_A": {"Ti": [2.53, 2.55, 2.55]}, "largest_move_of_the_host_A": 0.09, "guest_Bader_charge_e": -1.24, "change_in_work_function_eV": 0.22, "segregation_energy_eV": -2.35}, "change_in_work_of_separation_eV_per_guest": {"r²SCAN": -1.6, "PBEsol": -1.39, "RPBE": -1.67}, "at_this_coverage": {"r²SCAN": {"J_m2": -0.29, "percent_of_the_clean_work": -8.4}}, "agreement": "The methods agree on the sign. In r²SCAN, PBEsol and RPBE it lowers the work of separation of the interface. They span 0.28 eV, or 17% of the largest."}, "notes_on_the_results": {"doubts": ["In r²SCAN, PBEsol and RPBE, on the faces, the cell without the guest is magnetic, and the guest can change its moments.", "The clean NiSi2 parts more easily within itself, so this isn't where the joint would break, and its own atoms may also gain by staying on the other face."]}}, "structure": {"about": "The lowest form at the interface, relaxed in r²SCAN, in Å, from the guest outwards. The interface is normal to z.", "cell": [[9.52, 3.298, 0.0], [-7.616, 6.596, 0.0], [0.0, 0.0, 25.485]], "atoms": "As 0.00 0.00 0.00; Ni -1.86 1.03 -1.06; Ni 1.83 1.09 -1.06; Ni 0.04 -2.13 -1.06; Ti -1.33 1.11 1.96; Ti -0.30 -1.71 1.96; Ti 1.62 0.60 1.96; Si 0.00 2.31 -1.72; Si -2.00 -1.16 -1.72; Si 2.00 -1.16 -1.72; Si -1.72 3.03 -0.08; Si 3.48 -0.02 -0.08; Si -1.76 -3.01 -0.08; N 0.30 1.64 3.15; N 1.27 -1.08 3.15; N -1.57 -0.56 3.15; Si -3.73 0.06 -0.08; Si 1.92 3.20 -0.09; Si 1.82 -3.26 -0.09; Si -1.88 1.09 -3.29; Si 1.89 1.09 -3.29; Si 0.00 -2.18 -3.29; Ti 0.61 3.31 2.07; Ti 2.57 -2.18 2.07; Ti -3.17 -1.13 2.07; Ti 0.00 0.00 4.38; Ni 0.08 4.46 -0.67; Ni -3.91 -2.16 -0.67; Ni 3.83 -2.31 -0.67; Ni -0.01 2.26 -4.02; Ni -1.95 -1.14 -4.02; Ni 1.96 -1.12 -4.03; N -2.57 2.19 3.20; N -0.61 -3.32 3.20; N 3.18 1.13 3.20; Si -3.81 2.18 -1.57; Si 3.79 2.21 -1.57; Si 0.02 -4.39 -1.57; Si 0.00 0.00 -4.71; Ti -4.17 1.66 1.97; Ti 4.49 0.01 2.13; Ti 1.91 2.19 4.41; Ti 0.94 -2.75 4.41; Ti -2.85 0.55 4.41; Ti -0.95 2.72 4.43; Ti 2.84 -0.54 4.43; Ti -1.88 -2.19 4.43; Si -0.06 4.48 -3.04; Si -3.85 -2.29 -3.04; Si 3.91 -2.19 -3.04; N 2.23 3.83 3.20; N -4.43 0.02 3.20; N 2.20 -3.85 3.20; N -0.65 4.37 3.26; N -3.45 -2.75 3.26; N 4.11 -1.62 3.26; Si 5.71 -1.10 0.02; Ni -5.71 1.10 -0.69; Ni -3.83 2.18 -3.93; Ni 3.81 2.23 -3.93; Ni 0.03 -4.41 -3.93; N -1.26 1.09 5.70; N 1.57 0.55 5.70; N -0.31 -1.64 5.70; Si -3.82 -0.02 -4.73; Si 1.90 3.32 -4.73; Si 1.93 -3.31 -4.73; Si -1.93 3.32 -4.73; Si -1.91 -3.33 -4.73; Si 3.84 0.02 -4.74; Ti -6.00 -0.51 1.97; Ti 5.36 -2.71 2.13; Si -5.71 1.10 -3.07; N 0.65 3.28 5.70; N -3.16 -1.08 5.70; N 2.51 -2.20 5.70; Si -0.02 2.23 -6.31; Si -1.91 -1.14 -6.31; Si 1.94 -1.09 -6.31; Ti -4.76 -1.63 4.44; Ti -3.82 3.29 4.44; Ni 0.00 0.00 -7.01; Ni 5.71 -1.10 -4.01; Ti 0.32 1.65 6.98; Ti -1.59 -0.55 6.98; Ti 1.27 -1.10 6.98; N -2.23 3.82 5.69; N -2.20 -3.84 5.69; N 4.43 0.02 5.69; N -4.13 1.64 5.70; Ti -5.71 1.10 4.43; Ti 5.71 -1.10 4.46; Ti -6.97 2.15 1.97; Ti 7.29 -0.60 2.13; Si -3.82 2.19 -6.26; Si 3.81 2.22 -6.26; Si 0.02 -4.41 -6.26; Ti -2.55 2.17 6.97; Ti 3.16 1.12 6.97; Ti -0.60 -3.30 6.97; Ni -3.80 -0.01 -7.08; Ni 1.89 3.29 -7.08; Ni 1.91 -3.29 -7.08; Ni -1.95 3.29 -7.09; Ni 3.83 0.04 -7.09; Ni -1.88 -3.34 -7.09; Si -1.89 1.09 -7.84; Si 0.00 -2.19 -7.84; Si 1.90 1.09 -7.84; N 0.00 0.00 8.21; Ti -0.62 4.38 6.93; Ti -3.48 -2.73 6.93; Ti 4.11 -1.65 6.93; Ti -4.45 0.01 7.01; N -6.03 -0.54 5.70; Si 5.71 -1.10 -6.30; N -0.97 2.73 8.16; N -1.88 -2.21 8.16; N 2.85 -0.53 8.16; N -2.85 0.56 8.24; N 1.91 2.19 8.24; N 0.94 -2.75 8.24; Si -0.03 4.38 -7.87; Si 3.81 -2.17 -7.87; Si -3.78 -2.21 -7.87; Ti -5.40 2.74 7.01; N -6.97 2.19 5.70; Si 0.00 0.00 -9.35; Ti -1.24 1.11 9.46; Ti 1.59 0.51 9.46; Ti -0.35 -1.63 9.46; N -4.73 -1.63 8.20; N 0.95 4.91 8.20; N 3.78 -3.28 8.20; Si -5.71 1.10 -7.79; Ti -8.56 1.64 4.44; Ti -3.11 -1.08 9.35; Ti 0.62 3.23 9.35; Ti 2.49 -2.15 9.35; N 5.71 -1.10 8.07; N -5.71 1.10 8.28; Ti -7.29 0.55 7.01; Si -3.79 -0.02 -9.40; Si 1.88 3.29 -9.40; Si 1.91 -3.27 -9.40; Si -1.92 3.30 -9.41; Si -1.89 -3.32 -9.41; Si 3.82 0.02 -9.41; Ti 4.48 -0.02 9.21; Ni -0.01 -2.17 -10.16; Ni 1.88 1.08 -10.17; Ni -1.87 1.09 -10.17; Ti -4.12 1.70 9.45; Ti 5.39 -2.71 9.21; Ni -0.04 4.38 -10.21; Ni 3.81 -2.15 -10.21; Ni -3.77 -2.23 -10.21; Ti -5.99 -0.58 9.45; Si 1.90 -1.11 -11.01; Si 0.01 2.20 -11.01; Si -1.91 -1.09 -11.01; Si 0.00 0.00 11.51; Ni -5.71 1.10 -10.06; Si -3.81 2.20 -10.86; Si 3.81 2.20 -10.86; Si 0.01 -4.40 -10.86; Ti 7.27 -0.58 9.21; Ti -7.03 2.18 9.45; Si -1.91 3.14 11.48; Si -1.77 -3.22 11.48; Si 3.68 0.08 11.48; Si -3.97 0.05 11.46; Si 2.03 3.41 11.46; Si 1.94 -3.46 11.46; Ni 0.06 2.19 12.14; Ni -1.92 -1.04 12.14; Ni 1.86 -1.15 12.14; Si 5.71 -1.10 -11.12; Si -1.88 1.10 -12.50; Si -0.01 -2.18 -12.50; Si 1.89 1.08 -12.50; Ni -3.80 2.16 12.40; Ni 3.77 2.21 12.40; Ni 0.03 -4.38 12.40; Ni 5.71 -1.10 11.94; Si -0.01 4.39 -12.59; Si -3.80 -2.21 -12.59; Si 3.81 -2.18 -12.59; Si -5.71 1.10 -12.37"}, "run_times": ["relaxations with the learned potential PET-MAD, which propose the guest's sites, 3 runs (96 to 189 atoms): 118 to 424 s each on 16 vCPUs (AMD EPYC, Intel Xeon).", "r²SCAN relaxation, 11 runs (96 to 189 atoms): 94 to 695 s each on 8 vCPUs (AMD EPYC, AMD EPYC 9755, Intel Xeon).", "r²SCAN single point, with a search for lower electronic states, in the DFT code, 2 runs (96 atoms): 442 to 473 s each on 8 vCPUs (AMD EPYC).", "PBEsol stresses of the perfect crystal, for its lattice, in the DFT code (3 atoms): 6 s on 16 vCPUs (AMD EPYC).", "PBEsol single point, with a search for lower electronic states, in the DFT code, 2 runs (96 atoms): 231 to 488 s each on 8 vCPUs (AMD EPYC, Intel Xeon).", "RPBE stresses of the perfect crystal, for its lattice, in the DFT code (3 atoms): 6 s on 16 vCPUs (AMD EPYC).", "RPBE single point, with a search for lower electronic states, in the DFT code, 2 runs (96 atoms): 277 to 326 s each on 8 vCPUs (AMD EPYC, AMD EPYC 9755).", "r²SCAN single point, with a search for lower electronic states, in the DFT code, 7 runs (189 atoms): 995 to 2,831 s each on 16 vCPUs (AMD EPYC, Intel Xeon).", "PBEsol single point, with a search for lower electronic states, in the DFT code (189 atoms): 694 s on 16 vCPUs (Intel Xeon).", "PBEsol single point, with a search for lower electronic states, in the DFT code, 2 runs (189 atoms): 32 to 86 s each on one H200.", "RPBE single point, with a search for lower electronic states, in the DFT code (189 atoms): 650 s on 16 vCPUs (AMD EPYC).", "RPBE single point, with a search for lower electronic states, in the DFT code, 2 runs (189 atoms): 36 to 84 s each on one H200.", "r²SCAN relaxation (189 atoms): 30 s on one H200.", "r²SCAN relaxation, 3 runs (189 atoms): 883 to 2,736 s each on 16 vCPUs (AMD EPYC, Intel Xeon).", "r²SCAN single point, with a search for lower electronic states, in the DFT code (189 atoms): 219 s on one H200.", "r²SCAN single point, with a search for lower electronic states, in the DFT code, 2 runs (189 atoms): 174 to 203 s each on one H100.", "PBEsol single point, with a search for lower electronic states, in the DFT code, 2 runs (189 atoms): 70 to 79 s each on one H100.", "RPBE single point, with a search for lower electronic states, in the DFT code, 2 runs (189 atoms): 73 to 83 s each on one H100."]}